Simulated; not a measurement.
{"subject": "Diffusion of C in place of Si, with one Si vacancy, along the Σ3 (111)[1-10] symmetric tilt boundary of NiSi2 (fluorite)", "series": ["Vacancies, alone or with a guest, diffusing along the Σ3 (111)[1-10] symmetric tilt boundary of NiSi2 (fluorite), in which the moving element changes", "Diffusion of C in place of Si, with one Si vacancy, along grain boundaries of NiSi2 (fluorite), in which the boundary changes"], "method": "Plane-wave PAW r²SCAN, at a cutoff of 480 eV, with no spin–orbit coupling, zero-point energy, tunnelling or entropy. The periodic cell has 210 sites and one defect, 10.1 Å from its images. Its size is fixed, as are the atoms at its second boundary, 16.4 Å away. The perfect crystal's cell has 96 sites, and meshes that are about as dense. A learned potential proposed the defect's forms and the hops between them, some of several atoms at once, within about 4.5 Å of the boundary. An optimiser of ours then relaxed on r²SCAN's forces the forms that might be lowest, and the forms and saddles of the lowest routes, aiming at 0.03 eV/Å, on 4 k-points and with a Gaussian smearing of 0.25 eV. Those runs had no spin. It passed by those of the host's hops that the potential, corrected by the case's DFT results, put about 0.3 eV or more under their route's top. Hops in which atoms pass from site to site in a ring round the cell, or that take an antisite about half its width from the rest of the defect, were left out. Each relaxed hop was traced from end to end, in steps that move no atom by more than about 1 Å, so a short one may have no points but its ends and its top. No frequencies were calculated. Each energy is a single point on 21 k-points, with a search for lower electronic states, extrapolated from a smearing of 0.15 eV. There the program solves a few k-points and interpolates to the rest, and the search's trials take a coarser mesh. The other methods are such single points on r²SCAN's deciding structures, on 21 k-points, scaled to their own volume of NiSi2: PBEsol (390 eV, lengths × 1.0007) and RPBE (390 eV, lengths × 1.0174). Lengths, charges and moments are r²SCAN's. A route is a chain of hops that carries C on without end, at least partly along the named direction, and its migration barrier is its highest point over that defect's lowest form. A guest and its vacancy or extra atom travel together, within about half the cell's width, so routes on which they part are left out. Of the host's atoms only Si was sent from site to site, so forms and routes with antisites weren't sought, though any that turned up count. They could raise or lower the barrier. Each migration barrier counts from the lowest state in its own cell, so where the boundary binds the mover it can have a higher one than the crystal and still carry more.", "known_errors": "In random cases without a gap, a second search, twice as hard and on another potential, changed the easiest direction's value by 0.03 eV on average (2% of the mean value), and by over 0.1 eV in 4 of 32, and the other direction's by 0.02 eV on average (1% of the mean value), and by over 0.1 eV in 3 of 32. In tests, mostly of metals' grain boundaries, a new search in a cell of about twice the area changed the easiest direction's value by 0.15 eV on average (8% of the mean value), and by over 0.1 eV in 7 of 12, and the other direction's by 0.13 eV on average (6% of the mean value), and by over 0.1 eV in 3 of 11. One ordered boundary or interface at 0 K isn't a real one, which is more disordered and has many routes. ", "lab_check": "Too few measurements could be compared to pass or fail our migration barriers in conducting compounds. The mean error of r²SCAN was 1.56 eV for 3 loosely measured activation energies of guests in films of TiN (205% of their size, with all of ours too high). Such measurements disagree widely, and a film may have open gaps between its grains.", "clean_boundary": {"method": "r²SCAN", "crystal": "fluorite", "sigma": 3, "disorientation_deg": 60.0, "energy_J_m2": 0.639, "excess_volume_A": 0.82, "work_of_separation_J_m2": 1.59, "roomiest_hole_radius_A": 2.51, "roomiest_hole_radius_in_the_bulk_A": 2.33, "repeat_in_coincidence_cells": 1, "found_by": "A search of 7,980 trials on interatomic potentials, ranked by the learned PET-MAD, varied the grains' slide, the boundary's number of atoms and its repeat, at the crystal's composition. r²SCAN relaxed the lowest candidates, and this is the lowest of those that ended soundly, or the simplest that ties with it."}, "doubts": ["Some of these results are doubtful; see the notes after them."], "in_the_perfect_crystal": [{"defect": "C in place of Si, with one Si vacancy", "searched": {"PET-MAD": {"starts": 109, "forms": 60, "paths": 374}, "r²SCAN": {"forms": 17, "paths": 16, "further_tops_looked_at": 40}}, "forms": [{"form": "A", "C": {"neighbours_A": {"Si": [1.87, 1.96, 1.99, 2.1], "Ni": [2.08]}, "next_atom_beyond_those_A": 2.86, "Voronoi_volume_A3": 10.6, "from_the_nearest_Si_site_A": 1.65, "Bader_charge_e": -2.45}, "antisites": ["Ni on Si, 3.8 Å from the empty site"], "atoms_between_sites": ["C"], "element_of_the_empty_site": "Si", "emptiest_Si_site_before_it_was_emptied": {"neighbours_A": {"Ni": [2.33, 2.33, 2.33, 2.33], "Si": [2.69, 2.69, 2.69, 2.69, 2.69, 2.69]}, "next_atom_beyond_those_A": 3.81, "Voronoi_volume_A3": 14.0}, "nearest_atom_to_that_site_now_A": 0.54, "C_to_that_A": 2.58, "host_atoms_well_off_their_sites": 1, "over_the_lowest_form_eV": {"r²SCAN": 0.0}}, {"form": "B", "C": {"neighbours_A": {"Si": [1.9, 1.9], "Ni": [2.03, 2.04]}, "next_atom_beyond_those_A": 2.59, "Voronoi_volume_A3": 12.8, "from_the_nearest_Si_site_A": 1.54, "Bader_charge_e": -1.7}, "emptiest_Si_site_before_it_was_emptied": {"neighbours_A": {"Ni": [2.33, 2.33, 2.33, 2.33], "Si": [2.69, 2.69, 2.69, 2.69, 2.69, 2.69]}, "next_atom_beyond_those_A": 3.81, "Voronoi_volume_A3": 14.0}, "nearest_atom_to_that_site_now_A": 1.54, "C_to_that_A": 1.54, "over_the_lowest_form_eV": {"r²SCAN": 1.29}}, {"form": "C", "C": {"neighbours_A": {"Ni": [2.01, 2.03, 2.06], "Si": [2.34, 2.39]}, "next_atom_beyond_those_A": 3.02, "Voronoi_volume_A3": 13.6, "from_the_nearest_Si_site_A": 0.63, "Bader_charge_e": -0.77, "moment_muB": 0.3}, "emptiest_Si_site_before_it_was_emptied": {"neighbours_A": {"Ni": [2.33, 2.33, 2.33, 2.33], "Si": [2.69, 2.69, 2.69, 2.69, 2.69, 2.69]}, "next_atom_beyond_those_A": 3.81, "Voronoi_volume_A3": 14.0}, "nearest_atom_to_that_site_now_A": 2.27, "C_to_that_A": 2.41, "over_the_lowest_form_eV": {"r²SCAN": 1.34}}], "main_hops": [{"hop": 1, "between_forms": ["C", "C"], "atoms_that_move_A": [["C", 1.06]], "C_at_the_top": {"neighbours_A": {"Si": [1.95, 1.95], "Ni": [2.19, 2.2, 2.2]}, "next_atom_beyond_those_A": 2.97, "Voronoi_volume_A3": 13.1, "Bader_charge_e": -1.64}, "top": "Its higher end, as no barrier was found between the two.", "top_over_its_two_ends_eV": {"r²SCAN": [0.03, 0.03]}, "top_over_the_lowest_form_eV": {"r²SCAN": 1.38}}, {"hop": 2, "between_forms": ["B", "C"], "atoms_that_move_A": [["C", 1.03]], "C_at_the_top": {"neighbours_A": {"Si": [1.89, 2.09], "Ni": [1.95, 2.2]}, "next_atom_beyond_those_A": 2.64, "Voronoi_volume_A3": 13.4, "Bader_charge_e": -1.46}, "top_over_its_two_ends_eV": {"r²SCAN": [0.13, 0.09]}, "top_over_the_lowest_form_eV": {"r²SCAN": 1.43}}], "lowest_route_in_any_direction": {"hops_in_a_repeat": 11, "repeat_A": 3.8, "highest_hop": 2, "migration_barrier_eV": {"r²SCAN": 1.43, "PBEsol": 1.44, "RPBE": 1.33}}}], "at_the_boundary": [{"defect": "C in place of Si, with one Si vacancy", "searched": {"PET-MAD": {"starts": 317, "forms": 240, "paths": 948}, "r²SCAN": {"forms": 28, "paths": 15, "further_tops_looked_at": 12}}, "forms": [{"form": "A", "C": {"height_A": 0.05, "neighbours_A": {"Si": [1.89, 2.03, 2.04], "Ni": [2.08, 2.13]}, "next_atom_beyond_those_A": 3.08, "Voronoi_volume_A3": 12.2, "from_the_nearest_Si_site_A": 2.04, "Bader_charge_e": -2.07}, "emptiest_Si_site_before_it_was_emptied": {"height_A": 4.31, "neighbours_A": {"Ni": [2.23, 2.34, 2.34, 2.34], "Si": [2.68, 2.68, 2.68, 2.75, 2.75, 2.75]}, "next_atom_beyond_those_A": 3.81, "Voronoi_volume_A3": 14.1}, "nearest_atom_to_that_site_now_A": 2.02, "C_to_that_A": 5.15, "host_atoms_well_off_their_sites": 1, "over_the_lowest_form_eV": {"r²SCAN": 0.0}}, {"form": "B", "C": {"height_A": 0.0, "neighbours_A": {"Si": [1.89, 2.03, 2.05], "Ni": [2.09, 2.09]}, "next_atom_beyond_those_A": 3.07, "Voronoi_volume_A3": 12.3, "from_the_nearest_Si_site_A": 2.09, "Bader_charge_e": -2.02}, "emptiest_Si_site_before_it_was_emptied": {"height_A": 4.31, "neighbours_A": {"Ni": [2.23, 2.34, 2.34, 2.34], "Si": [2.68, 2.68, 2.68, 2.75, 2.75, 2.75]}, "next_atom_beyond_those_A": 3.81, "Voronoi_volume_A3": 14.1}, "nearest_atom_to_that_site_now_A": 2.24, "C_to_that_A": 5.95, "host_atoms_well_off_their_sites": 1, "over_the_lowest_form_eV": {"r²SCAN": 0.01}}, {"form": "C", "C": {"height_A": 0.0, "neighbours_A": {"Si": [1.89, 2.05, 2.05], "Ni": [2.07, 2.09]}, "next_atom_beyond_those_A": 3.06, "Voronoi_volume_A3": 12.2, "from_the_nearest_Si_site_A": 2.09, "Bader_charge_e": -2.01}, "emptiest_Si_site_before_it_was_emptied": {"height_A": 4.31, "neighbours_A": {"Ni": [2.23, 2.34, 2.34, 2.34], "Si": [2.68, 2.68, 2.68, 2.75, 2.75, 2.75]}, "next_atom_beyond_those_A": 3.81, "Voronoi_volume_A3": 14.1}, "nearest_atom_to_that_site_now_A": 2.04, "C_to_that_A": 6.25, "host_atoms_well_off_their_sites": 1, "over_the_lowest_form_eV": {"r²SCAN": 0.02}}, {"form": "D", "C": {"height_A": 0.06, "neighbours_A": {"Si": [1.89, 2.03, 2.04], "Ni": [2.02, 2.13]}, "next_atom_beyond_those_A": 3.09, "Voronoi_volume_A3": 12.1, "from_the_nearest_Si_site_A": 2.06, "Bader_charge_e": -2.06}, "emptiest_Si_site_before_it_was_emptied": {"height_A": 2.66, "neighbours_A": {"Ni": [2.27, 2.27, 2.27, 2.46], "Si": [2.64, 2.64, 2.64, 2.75, 2.75, 2.75]}, "next_atom_beyond_those_A": 3.81, "Voronoi_volume_A3": 13.9}, "nearest_atom_to_that_site_now_A": 2.3, "C_to_that_A": 2.91, "host_atoms_well_off_their_sites": 1, "over_the_lowest_form_eV": {"r²SCAN": 0.45}}, {"form": "E", "C": {"height_A": 0.0, "neighbours_A": {"Ni": [1.93, 1.93], "Si": [1.98, 1.98]}, "next_atom_beyond_those_A": 2.97, "Voronoi_volume_A3": 16.5, "from_the_nearest_Si_site_A": 1.95, "Bader_charge_e": -1.67, "moment_muB": 0.15}, "emptiest_Si_site_before_it_was_emptied": {"height_A": 1.2, "neighbours_A": {"Ni": [2.37, 2.37, 2.37], "Si": [2.4, 2.64, 2.64, 2.64]}, "next_atom_beyond_those_A": 3.81, "Voronoi_volume_A3": 17.7}, "nearest_atom_to_that_site_now_A": 2.28, "C_to_that_A": 2.79, "over_the_lowest_form_eV": {"r²SCAN": 0.61}}, {"form": "F", "C": {"height_A": 0.06, "neighbours_A": {"Si": [1.88, 1.97, 2.03], "Ni": [2.06, 2.08]}, "next_atom_beyond_those_A": 3.16, "Voronoi_volume_A3": 13.8, "from_the_nearest_Si_site_A": 1.94, "Bader_charge_e": -2.14}, "emptiest_Si_site_before_it_was_emptied": {"height_A": 1.2, "neighbours_A": {"Ni": [2.37, 2.37, 2.37], "Si": [2.4, 2.64, 2.64, 2.64]}, "next_atom_beyond_those_A": 3.81, "Voronoi_volume_A3": 17.7}, "nearest_atom_to_that_site_now_A": 2.2, "C_to_that_A": 2.63, "host_atoms_well_off_their_sites": 1, "over_the_lowest_form_eV": {"r²SCAN": 0.73}}, {"form": "G", "C": {"height_A": 0.0, "neighbours_A": {"Ni": [1.83, 1.96], "Si": [1.89]}, "next_atom_beyond_those_A": 2.69, "Voronoi_volume_A3": 14.9, "from_the_nearest_Si_site_A": 2.03, "Bader_charge_e": -1.21}, "emptiest_Si_site_before_it_was_emptied": {"height_A": 2.66, "neighbours_A": {"Ni": [2.27, 2.27, 2.27, 2.46], "Si": [2.64, 2.64, 2.64, 2.75, 2.75, 2.75]}, "next_atom_beyond_those_A": 3.81, "Voronoi_volume_A3": 13.9}, "nearest_atom_to_that_site_now_A": 2.21, "C_to_that_A": 3.29, "over_the_lowest_form_eV": {"r²SCAN": 0.9}}], "main_hops": [{"hop": 1, "between_forms": ["one that isn't listed", "E"], "atoms_that_move_A": [["Si", 1.37]], "Si_at_the_top": {"height_A": 1.95, "neighbours_A": {"Ni": [2.21, 2.24, 2.28], "Si": [2.46, 2.47], "C": [2.47]}, "next_atom_beyond_those_A": 3.04, "Voronoi_volume_A3": 15.9, "Bader_charge_e": 0.55}, "top_over_the_lowest_form_eV": {"r²SCAN": 1.19}}, {"hop": 2, "between_forms": ["E", "F"], "atoms_that_move_A": [["C", 1.5], ["Si", 1.28]], "C_at_the_top": {"height_A": 0.07, "neighbours_A": {"Si": [1.95, 1.96, 2.46], "Ni": [1.97, 2.03]}, "next_atom_beyond_those_A": 3.15, "Voronoi_volume_A3": 15.6, "Bader_charge_e": -1.82}, "top_over_its_two_ends_eV": {"r²SCAN": [0.59, 0.47]}, "top_over_the_lowest_form_eV": {"r²SCAN": 1.19}}, {"hop": 3, "between_forms": ["G", "D"], "atoms_that_move_A": [["Si", 1.75], ["C", 0.89]], "C_at_the_top": {"height_A": 0.08, "neighbours_A": {"Ni": [1.87, 1.97], "Si": [1.9, 2.26]}, "next_atom_beyond_those_A": 2.63, "Voronoi_volume_A3": 13.2, "Bader_charge_e": -1.4}, "top_over_its_two_ends_eV": {"r²SCAN": [0.36, 0.81]}, "top_over_the_lowest_form_eV": {"r²SCAN": 1.26}}, {"hop": 4, "between_forms": ["one that isn't listed", "one that isn't listed"], "atoms_that_move_A": [["Si", 2.28], ["Si", 1.81], ["Si", 1.54]], "Si_at_the_top": {"height_A": 1.13, "neighbours_A": {"C": [1.84], "Ni": [2.2, 2.24]}, "next_atom_beyond_those_A": 2.5, "Voronoi_volume_A3": 15.8, "Bader_charge_e": 1.01}, "top_over_the_lowest_form_eV": {"r²SCAN": 1.26}}], "lowest_route_along_[1-10]": {"hops_in_a_repeat": 16, "repeat_A": {"[1-10]": 1.9, "[11-2]": 3.3}, "highest_hop": 4, "migration_barrier_eV": {"r²SCAN": 1.26, "PBEsol": 1.18, "RPBE": 1.13}}, "lowest_route_along_[11-2]": {"hops_in_a_repeat": 16, "repeat_A": {"[1-10]": 1.9, "[11-2]": 3.3}, "highest_hop": 4, "migration_barrier_eV": {"r²SCAN": 1.26, "PBEsol": 1.18, "RPBE": 1.13}}}], "result": {"in the perfect crystal": {"migration_barrier_eV": {"r²SCAN": 1.43, "PBEsol": 1.44, "RPBE": 1.33}}, "along [1-10]": {"migration_barrier_eV": {"r²SCAN": 1.26, "PBEsol": 1.18, "RPBE": 1.13}}, "along [11-2]": {"migration_barrier_eV": {"r²SCAN": 1.26, "PBEsol": 1.18, "RPBE": 1.13}}, "segregation_energy_eV_negative_if_bound": {"r²SCAN": 1.34, "PBEsol": 1.01, "RPBE": 0.64}, "easiest_top_over_the_lowest_state_in_the_perfect_crystal_eV": {"r²SCAN": 2.6, "PBEsol": 2.2, "RPBE": 1.77}, "easiest_direction_less_the_perfect_crystal_eV": {"r²SCAN": -0.16, "PBEsol": -0.26, "RPBE": -0.2}, "agreement": "The methods agree on the sign. In r²SCAN, PBEsol and RPBE the migration barrier is lower along the boundary. They span 0.10 eV, or 38% of the largest.", "with_the_segregation_energy_counted": {"about": "That difference plus the segregation energy is the change in the activation energy of the flux that this defect carries, while it's dilute and in equilibrium with the perfect crystal. A strongly bound one soon fills its sites, and then gains less. Another defect may carry more.", "easiest_direction_less_the_perfect_crystal_eV": {"r²SCAN": 1.17, "PBEsol": 0.75, "RPBE": 0.44}, "agreement": "The methods agree on the sign. In r²SCAN, PBEsol and RPBE that flux has a higher activation energy along the boundary. They span 0.73 eV, or 62% of the largest."}, "log10_rates": {"about": "The common logarithm of (kT/h) exp(−E/kT), per second, with that migration barrier as E. The prefactor is assumed, and entropies and correlation are left out, so it may be off by a few powers of ten. It's for a defect that is already there.", "at_100_C": {"easiest direction": {"r²SCAN": -4.1, "PBEsol": -3.0, "RPBE": -2.4, "spread": 1.7}, "perfect crystal": {"r²SCAN": -6.4, "PBEsol": -6.6, "RPBE": -5.1, "spread": 1.5}}, "at_400_C": {"easiest direction": {"r²SCAN": 3.7, "PBEsol": 4.3, "RPBE": 4.7, "spread": 1.0}, "perfect crystal": {"r²SCAN": 2.4, "PBEsol": 2.4, "RPBE": 3.2, "spread": 0.8}}}}, "structures": {"of": "C in place of Si, with one Si vacancy, at the boundary, relaxed in r²SCAN", "cell_A": [[9.5214, -3.2983, 0.0], [7.6171, 6.5966, 0.0], [0.0, 0.0, 32.7343]], "boundary_at_z_A": 16.37, "symbols": "Si Si Si Si Si Si Si Si Si Si Si Si Si Si Ni Ni Ni Ni Ni Ni Ni Ni Ni Ni Ni Ni Ni Ni Ni Ni Ni Ni Ni Ni Ni Ni Ni Ni Ni Ni Ni Ni Ni Ni Ni Ni Ni Ni Ni Ni Ni Ni Ni Ni Ni Ni Ni Ni Ni Ni Ni Ni Ni Ni Ni Ni Ni Ni Ni Ni Ni Ni Ni Ni Ni Ni Ni Ni Ni Ni Ni Ni Ni Ni Si Si Si Si Si Si Si Si Si Si Si Si Si Si Si Si Si Si Si Si Si Si Si Si Si Si Si Si Si Si Si Si Si Si Si Si Si Si Si Si Si Si Si Si Si Si Si Si Si Si Si Si Si Si Si Si Si Si Si Si Si Si Si Si Si Si Si Si Si Si Si Si Si Si Si Si Si Si Si Si Si Si Si Si Si Si Si Si Si Si Si Si Si Si Si Si Si Si Si Si Si Si Si Si Si Si Si Si Si Si Si Si Si Si Si Si Si Si Si Si Si Si Si Si C", "lowest_form_A": [[1.9, 0.0, 1.2], [1.9, 0.0, 31.53], [5.71, 0.0, 1.2], [5.71, 0.0, 31.53], [7.62, 3.3, 1.2], [7.62, 3.3, 31.53], [9.52, 0.0, 1.2], [9.52, 0.0, 31.53], [11.43, 3.3, 1.2], [11.43, 3.3, 31.53], [13.33, -0.0, 1.2], [13.33, -0.0, 31.53], [15.23, 3.3, 1.2], [15.23, 3.3, 31.53], [1.9, 2.2, 2.1], [3.81, 1.09, 5.14], [1.9, -0.02, 8.21], [1.9, 2.14, 11.24], [3.73, 1.05, 14.47], [3.78, 1.11, 18.23], [1.92, 2.2, 21.48], [1.9, -0.01, 24.52], [3.81, 1.1, 27.59], [1.9, 2.2, 30.64], [5.71, 2.2, 2.09], [7.61, 1.1, 5.14], [5.72, -0.01, 8.24], [5.69, 2.17, 11.35], [7.6, 1.07, 14.32], [7.64, 1.08, 18.39], [5.7, 2.19, 21.38], [5.72, 0.0, 24.5], [7.62, 1.1, 27.59], [5.71, 2.2, 30.64], [7.62, 5.5, 2.09], [9.51, 4.39, 5.14], [7.6, 3.28, 8.24], [7.6, 5.47, 11.31], [9.53, 4.4, 14.35], [9.54, 4.36, 18.34], [7.61, 5.5, 21.4], [7.61, 3.3, 24.5], [9.52, 4.39, 27.6], [7.62, 5.5, 30.64], [9.52, 2.2, 2.1], [11.43, 1.1, 5.14], [9.52, 0.0, 8.21], [9.49, 2.25, 11.34], [11.41, 1.09, 14.08], [11.43, 1.1, 18.45], [9.52, 2.24, 21.41], [9.52, 0.02, 24.5], [11.43, 1.1, 27.59], [9.52, 2.2, 30.64], [11.42, 5.5, 2.1], [13.33, 4.39, 5.14], [11.42, 3.3, 8.22], [11.43, 5.51, 11.3], [13.39, 4.39, 14.29], [13.38, 4.39, 18.4], [11.43, 5.53, 21.4], [11.43, 3.31, 24.5], [13.33, 4.4, 27.59], [11.43, 5.5, 30.64], [13.33, 2.2, 2.1], [15.24, 1.1, 5.13], [13.34, -0.01, 8.19], [13.37, 2.2, 11.3], [15.18, 1.02, 14.36], [15.18, 1.04, 18.35], [13.34, 2.21, 21.45], [13.34, 0.01, 24.52], [15.24, 1.1, 27.6], [13.33, 2.2, 30.64], [15.23, 5.5, 2.09], [17.14, 4.4, 5.14], [15.23, 3.29, 8.22], [15.24, 5.49, 11.32], [17.23, 4.34, 14.37], [17.23, 4.4, 18.3], [15.26, 5.49, 21.4], [15.24, 3.31, 24.52], [17.14, 4.4, 27.59], [15.23, 5.5, 30.64], [3.81, 1.1, 2.67], [1.9, 2.19, 4.34], [1.9, -0.01, 5.86], [3.81, 1.08, 7.45], [1.91, 2.21, 8.98], [1.9, -0.04, 10.55], [3.77, 1.08, 12.16], [1.89, 2.18, 13.52], [1.27, 1.27, 16.32], [1.91, 2.21, 19.13], [3.79, 1.1, 20.53], [1.9, -0.0, 22.16], [1.91, 2.2, 23.76], [3.81, 1.1, 25.28], [1.9, -0.0, 26.87], [1.91, 2.2, 28.4], [3.81, 1.1, 30.06], [7.62, 1.1, 2.68], [5.71, 2.19, 4.33], [5.71, -0.01, 5.88], [7.61, 1.09, 7.45], [5.68, 2.2, 9.03], [5.72, -0.01, 10.58], [7.63, 1.09, 12.08], [5.67, 2.13, 13.75], [5.71, -0.05, 15.16], [5.74, -0.03, 17.54], [5.7, 2.16, 18.95], [7.63, 1.1, 20.62], [5.73, 0.0, 22.14], [5.71, 2.2, 23.71], [7.62, 1.11, 25.28], [5.72, 0.0, 26.86], [5.71, 2.2, 28.4], [7.62, 1.1, 30.06], [9.52, 4.4, 2.68], [7.62, 5.5, 4.32], [7.61, 3.29, 5.88], [9.51, 4.38, 7.45], [7.61, 5.48, 9.0], [7.59, 3.28, 10.59], [9.53, 4.43, 12.11], [7.6, 5.44, 13.73], [7.62, 3.27, 15.15], [7.62, 3.28, 17.52], [7.62, 5.48, 18.93], [9.53, 4.44, 20.58], [7.6, 3.31, 22.14], [7.62, 5.5, 23.72], [9.52, 4.39, 25.28], [7.61, 3.3, 26.86], [7.62, 5.5, 28.41], [9.52, 4.4, 30.06], [11.42, 1.1, 2.67], [9.52, 2.19, 4.33], [9.52, 0.0, 5.86], [11.43, 1.1, 7.46], [9.54, 2.19, 9.04], [9.56, 0.03, 10.6], [9.49, 2.22, 13.72], [9.58, 0.02, 15.07], [9.58, 0.06, 17.51], [9.53, 2.21, 18.99], [11.43, 1.11, 20.68], [9.53, 0.02, 22.16], [9.52, 2.22, 23.73], [11.43, 1.11, 25.28], [9.52, 0.0, 26.87], [9.52, 2.2, 28.4], [11.42, 1.1, 30.06], [13.33, 4.4, 2.68], [11.42, 5.48, 4.33], [11.42, 3.3, 5.87], [13.33, 4.39, 7.45], [11.42, 5.48, 9.01], [11.43, 3.26, 10.6], [13.32, 4.39, 12.06], [11.44, 5.46, 13.74], [11.46, 3.26, 15.09], [11.47, 3.27, 17.5], [11.43, 5.49, 18.93], [13.33, 4.41, 20.63], [11.43, 3.33, 22.15], [11.43, 5.51, 23.72], [13.33, 4.4, 25.28], [11.42, 3.3, 26.86], [11.42, 5.49, 28.4], [13.33, 4.4, 30.06], [15.23, 1.1, 2.67], [13.33, 2.19, 4.33], [13.33, -0.01, 5.85], [15.24, 1.1, 7.44], [13.31, 2.18, 9.01], [13.29, 0.0, 10.59], [15.22, 1.07, 12.1], [13.35, 2.21, 13.67], [13.18, -0.03, 15.06], [13.21, 0.0, 17.5], [13.34, 2.21, 19.02], [15.23, 1.1, 20.59], [13.34, 0.0, 22.17], [13.34, 2.21, 23.75], [15.24, 1.11, 25.29], [13.33, 0.0, 26.88], [13.33, 2.2, 28.4], [15.23, 1.1, 30.06], [17.14, 4.4, 2.67], [15.23, 5.49, 4.33], [15.24, 3.29, 5.87], [17.14, 4.4, 7.45], [15.26, 5.5, 9.01], [15.24, 3.3, 10.57], [17.16, 4.38, 12.09], [15.29, 5.47, 13.74], [15.26, 3.27, 15.14], [15.25, 3.28, 17.53], [15.29, 5.48, 18.96], [17.17, 4.39, 20.58], [15.24, 3.31, 22.16], [15.24, 5.5, 23.73], [17.14, 4.41, 25.28], [15.24, 3.3, 26.87], [15.23, 5.5, 28.4], [17.14, 4.4, 30.06], [3.1, 1.77, 16.32]], "top_of_the_easiest_route_A": [[1.9, 0.0, 1.2], [1.9, 0.0, 31.53], [5.71, 0.0, 1.2], [5.71, 0.0, 31.53], [7.62, 3.3, 1.2], [7.62, 3.3, 31.53], [9.52, 0.0, 1.2], [9.52, 0.0, 31.53], [11.43, 3.3, 1.2], [11.43, 3.3, 31.53], [13.33, 0.0, 1.2], [13.33, 0.0, 31.53], [15.23, 3.3, 1.2], [15.23, 3.3, 31.53], [1.9, 2.2, 2.1], [3.8, 1.08, 5.14], [1.89, -0.04, 8.21], [1.88, 2.16, 11.25], [3.68, 1.07, 14.4], [3.82, 1.11, 18.39], [1.92, 2.21, 21.42], [1.92, 0.01, 24.53], [3.82, 1.1, 27.6], [1.91, 2.2, 30.64], [5.71, 2.2, 2.09], [7.61, 1.08, 5.14], [5.7, -0.02, 8.23], [5.7, 2.14, 11.37], [7.5, 1.09, 14.33], [7.7, 1.1, 18.27], [5.76, 2.2, 21.39], [5.74, 0.01, 24.5], [7.62, 1.11, 27.59], [5.71, 2.2, 30.64], [7.62, 5.5, 2.09], [9.51, 4.38, 5.14], [7.59, 3.27, 8.22], [7.59, 5.46, 11.3], [9.47, 4.4, 14.34], [9.54, 4.5, 18.29], [7.66, 5.53, 21.41], [7.63, 3.32, 24.5], [9.53, 4.4, 27.6], [7.62, 5.5, 30.64], [9.52, 2.2, 2.09], [11.42, 1.08, 5.14], [9.51, -0.02, 8.22], [9.49, 2.2, 11.31], [11.38, 1.19, 14.35], [11.46, 1.12, 18.42], [9.54, 2.25, 21.39], [9.54, 0.02, 24.51], [11.44, 1.1, 27.59], [9.52, 2.2, 30.64], [11.42, 5.5, 2.1], [13.32, 4.38, 5.14], [11.41, 3.27, 8.22], [11.41, 5.46, 11.3], [13.32, 4.38, 14.28], [13.35, 4.42, 18.42], [11.45, 5.51, 21.45], [11.44, 3.3, 24.52], [13.34, 4.4, 27.59], [11.43, 5.5, 30.64], [13.33, 2.2, 2.09], [15.22, 1.09, 5.13], [13.33, -0.03, 8.22], [13.32, 2.18, 11.29], [15.13, 1.03, 14.3], [15.28, 1.1, 18.43], [13.36, 2.22, 21.44], [13.36, 0.0, 24.49], [15.24, 1.11, 27.59], [13.33, 2.2, 30.64], [15.23, 5.5, 2.1], [17.13, 4.39, 5.14], [15.22, 3.28, 8.22], [15.23, 5.46, 11.3], [17.1, 4.23, 14.51], [17.14, 4.44, 18.27], [15.28, 5.52, 21.4], [15.26, 3.31, 24.51], [17.14, 4.41, 27.6], [15.23, 5.5, 30.64], [3.81, 1.1, 2.68], [1.9, 2.18, 4.33], [1.9, -0.02, 5.86], [3.79, 1.07, 7.45], [1.89, 2.17, 8.98], [1.88, -0.03, 10.58], [3.72, 1.07, 12.15], [1.96, 0.1, 17.4], [1.93, 2.22, 19.05], [3.84, 1.11, 20.63], [1.93, 0.02, 22.18], [1.92, 2.21, 23.74], [3.83, 1.11, 25.28], [1.91, 0.01, 26.88], [1.91, 2.2, 28.4], [3.81, 1.1, 30.06], [7.61, 1.1, 2.67], [5.7, 2.18, 4.33], [5.7, -0.02, 5.87], [7.6, 1.08, 7.45], [5.7, 2.17, 9.03], [5.69, -0.04, 10.59], [7.64, 1.04, 12.11], [5.57, 2.14, 13.78], [5.64, -0.06, 15.14], [5.72, 0.0, 17.51], [5.76, 2.19, 18.94], [7.67, 1.11, 20.55], [5.75, 0.01, 22.15], [5.74, 2.21, 23.72], [7.63, 1.12, 25.28], [5.72, 0.01, 26.87], [5.72, 2.21, 28.41], [7.62, 1.1, 30.06], [9.52, 4.4, 2.67], [7.61, 5.49, 4.33], [7.6, 3.28, 5.87], [9.5, 4.36, 7.45], [7.6, 5.47, 9.0], [7.58, 3.26, 10.58], [9.49, 4.39, 12.11], [7.54, 5.43, 13.72], [7.54, 3.29, 15.13], [7.64, 3.34, 17.5], [7.65, 5.54, 18.98], [9.55, 4.44, 20.57], [7.64, 3.33, 22.15], [7.64, 5.52, 23.73], [9.54, 4.41, 25.29], [7.62, 3.31, 26.87], [7.62, 5.5, 28.4], [9.52, 4.4, 30.06], [11.42, 1.1, 2.68], [9.52, 2.18, 4.33], [9.51, -0.01, 5.86], [11.42, 1.07, 7.45], [9.5, 2.18, 9.0], [9.51, -0.03, 10.6], [11.39, 1.03, 12.12], [9.45, 2.17, 13.77], [10.86, -0.76, 15.24], [9.67, 0.01, 17.44], [9.56, 2.27, 18.95], [11.45, 1.13, 20.65], [9.54, 0.04, 22.15], [9.54, 2.22, 23.72], [11.45, 1.11, 25.28], [9.53, 0.01, 26.87], [9.53, 2.2, 28.4], [11.43, 1.1, 30.06], [13.33, 4.4, 2.68], [11.42, 5.48, 4.33], [11.42, 3.28, 5.87], [13.32, 4.37, 7.45], [11.4, 5.47, 9.0], [11.41, 3.25, 10.58], [13.32, 4.38, 12.07], [11.37, 5.48, 13.73], [11.41, 3.34, 15.15], [11.47, 3.33, 17.52], [11.46, 5.51, 19.02], [13.35, 4.42, 20.65], [11.45, 3.32, 22.17], [11.44, 5.51, 23.75], [13.35, 4.41, 25.28], [11.43, 3.3, 26.87], [11.43, 5.5, 28.4], [13.33, 4.4, 30.06], [15.23, 1.1, 2.67], [13.32, 2.19, 4.33], [13.32, -0.02, 5.87], [15.22, 1.08, 7.44], [13.32, 2.17, 8.99], [13.31, -0.04, 10.59], [15.21, 1.07, 12.08], [13.28, 2.18, 13.71], [13.25, -0.01, 15.19], [13.38, 0.03, 17.56], [13.37, 2.21, 19.0], [15.27, 1.12, 20.65], [13.37, 0.01, 22.15], [13.35, 2.21, 23.75], [15.25, 1.11, 25.28], [13.34, 0.0, 26.86], [13.34, 2.2, 28.4], [15.24, 1.1, 30.06], [17.14, 4.4, 2.67], [15.22, 5.48, 4.33], [15.23, 3.28, 5.86], [17.13, 4.38, 7.45], [15.22, 5.47, 9.0], [15.24, 3.28, 10.58], [17.16, 4.39, 12.23], [15.29, 5.45, 13.76], [15.14, 3.21, 15.17], [15.2, 3.28, 17.55], [15.26, 5.52, 18.97], [17.16, 4.42, 20.56], [15.27, 3.32, 22.16], [15.26, 5.51, 23.73], [17.16, 4.42, 25.29], [15.24, 3.31, 26.87], [15.24, 5.5, 28.4], [17.14, 4.4, 30.06], [0.82, 1.14, 16.34]]}, "notes_on_the_results": {"doubts": ["For C in place of Si, with one Si vacancy, in the perfect crystal: its lowest form has an atom on another element's site, and might come apart. Such forms weren't sought systematically, so other cells may have one that was missed. In r²SCAN, at the relaxations' settings, it lies 0.67 eV under the lowest relaxed form with none, from which its barriers would be that much lower. Its routes don't pass that form, so its barriers assume equilibrium between the forms, and leaving it may take more."]}, "run_times": ["search for forms and paths on the learned potential PET-MAD (209 atoms): 13,601 s on 16 vCPUs (AMD EPYC).", "r²SCAN relaxations of forms, paths and saddles in the DFT code, 20 runs (209 atoms): 14 to 209 s each on one H100.", "force constants on the learned potential PET-MAD, from which DFT's optimiser starts, 16 runs (209 atoms): 65 to 438 s each on 8 vCPUs (AMD EPYC, Intel Xeon).", "search for forms and paths on the learned potential PET-MAD, 27 runs (95 to 209 atoms): 5 to 2,642 s each on 8 vCPUs (AMD EPYC, Intel Xeon).", "r²SCAN single point, with a search for lower electronic states, in the DFT code, 11 runs (209 atoms): 60 to 118 s each on one H100.", "PBEsol stresses of the perfect crystal, for its lattice, in the DFT code (3 atoms): 6 s on 16 vCPUs (AMD EPYC).", "PBEsol single point, with a search for lower electronic states, in the DFT code, 5 runs (209 to 210 atoms): 25 to 29 s each on one H100.", "RPBE stresses of the perfect crystal, for its lattice, in the DFT code (3 atoms): 6 s on 16 vCPUs (AMD EPYC).", "RPBE single point, with a search for lower electronic states, in the DFT code, 5 runs (209 to 210 atoms): 26 to 34 s each on one H100.", "r²SCAN single point, with a search for lower electronic states, in the DFT code (210 atoms): 57 s on one H200.", "r²SCAN relaxations of forms, paths and saddles in the DFT code, 33 runs (95 atoms): 140 to 1,692 s each on 8 vCPUs (AMD EPYC, AMD EPYC 9755, Intel Xeon).", "r²SCAN single point, with a search for lower electronic states, in the DFT code, 6 runs (95 to 96 atoms): 488 to 1,487 s each on 8 vCPUs (AMD EPYC, AMD EPYC 9755).", "PBEsol single point, with a search for lower electronic states, in the DFT code, 4 runs (95 to 96 atoms): 179 to 258 s each on 8 vCPUs (AMD EPYC, AMD EPYC 9755).", "RPBE single point, with a search for lower electronic states, in the DFT code, 4 runs (95 to 96 atoms): 212 to 313 s each on 8 vCPUs (AMD EPYC, AMD EPYC 9755)."]}